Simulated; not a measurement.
{"formula": "BaVN2", "space_group": "Cmce", "property": "Seebeck coefficient against doping and temperature", "of": {"carriers": "electrons"}, "method": {"name": "Boltzmann equation at a constant relaxation time, on HSE06's bands with spin–orbit coupling, as our own script fitted them to its levels and r²SCAN's", "program": "The DFT code and BoltzTraP2 26.3.1", "known_error": "In our tests on 16 doped crystals with gaps under 1 eV in r²SCAN, it missed 66 measured coefficients by 20 μV/K in the median, and nine in ten by under 70."}, "notes": ["BoltzTraP2 interpolated the bands from 218 k-points that symmetry leaves distinct, and misses further points near the edges by about 4 meV.", "Each mass is that of one parabolic band with as many electrons and the same conductivity or Seebeck coefficient. Those are of the electrons alone, and count the undoped crystal's own among them.", "The values without an axis are for grains of all orientations side by side.", "While one sign of carrier conducts, the coefficient depends on how the relaxation time changes with energy, and not on its length. The second set of values has scattering in proportion to the density of states, which in doped crystals missed measurements by more, nearly always falling short, and sometimes had the wrong sign.", "Doping only moves the Fermi level in the static crystal's bands, which is crude at 10²¹ per cm³. Phonon drag and polarons are left out, and whether the crystal can be so doped or so heated isn't calculated."], "caution": "Some of these results are doubtful; see the notes after them.", "values": {"seebeck_coefficient_microvolt_per_K": null}, "structure": {"cell": {"a": 5.785, "b": 11.855, "c": 7.709}, "sites": [["Ba", "8f", 0, 0.1692, 0.0701], ["V", "8f", 0, 0.0549, 0.642], ["N", "8e", 0.25, 0.3838, 0.25], ["N", "8f", 0, 0.1032, 0.412]], "relaxed_in": "r²SCAN", "starting_structure": "a calculated one from the Materials Project"}, "ground_state": {"method": "r²SCAN", "program": "dft", "energy_above_hull_meV_per_atom": 25, "magnetic_order": "none"}, "notes_on_the_results": {"notes": ["The fit to HSE06's levels misses by more than our check allows. So the figures are only a guide, and aren't counted as this crystal's values.", "The bands are r²SCAN's, corrected by a fit to HSE06's own levels at 62 k-points. Near the edges the fit misses a point that is left out of it by about 33 meV, on average.", "The bands have a gap of 1.17 eV, against a gap of 0.33 eV in r²SCAN with spin–orbit coupling.", "Within 0.3 eV of their bottom, the conduction bands have minima at a point near k = (0.33, 0, 0) (2 valleys) and at a point near k = (0.42, 0, 0) (2 valleys, 0.12 eV higher). Here k is in the reciprocal axes of the conventional cell. Near the valence band's top the fit misses one of HSE06's own levels by 42 meV. Near the conduction band's bottom the fit misses one of HSE06's own levels by 96 meV, so a valley there may be only the fit's, and the electrons' masses and coefficients may be well off. Valleys with a barrier of under 15 meV between them count as one.", "The undoped crystal's own electrons and holes change the coefficient by 10 μV/K or more up to 10¹⁸ per cm³ at 900 K, and the second set's often at heavier doping and lower temperature too. Those values hang on the gap, and on giving electrons and holes the same relaxation time.", "The undoped values hang on the gap, and the coefficient above all on the assumption that electrons and holes have the same relaxation time. At 600 K they hold only for a perfect crystal, since a real one's defects can outnumber so few carriers. At 600 K the coefficient can be tens of μV/K off, since the sums count no state over 18 kT from the Fermi level. At 300 K the gap is too wide for the sums to give them.", "The highest power factor is sought among the dopings of 10¹⁷ to 10²¹ per cm³ that give the coefficient the carriers' own sign, and leave the Fermi level within 0.5 eV of the gap. At 300, 600 and 900 K it is still rising at one of those limits. At 300 K its coefficient is under 100 μV/K in size, so the carriers' own conduction of heat would leave a poor thermoelectric.", "The remaining notes are on the crystal's structure and ground state.", "In r²SCAN, a gap as narrow as this crystal's is often half the real one, or less."]}, "run_times": {"this_property": ["r²SCAN+SOC single point with band energies, 7 runs (16 atoms, 72 k-points): from 10 s (bands at 8 k-points) to 62 s (bands at 83 k-points) on 16 vCPUs, summing to 2.9 min.", "Gaussian-process model of a hybrid's correction to the bands, 5 runs: 2 s each on 4 vCPUs (AMD EPYC), summing to 10 s.", "HSE06+SOC single point with band energies, 5 runs (16 atoms, 3×3×3 k-mesh, light settings): from 55 s to 3.3 min (both of those: bands at 12 k-points) on 32 vCPUs, summing to 11 min.", "BoltzTraP2, band interpolation and Boltzmann transport (16 atoms, 10 bands, 218 irreducible k-points): 5 s on 4 vCPUs (AMD EPYC).", "BoltzTraP2, band interpolation and search for valleys (16 atoms, 10 bands, 218 irreducible k-points): 3 s on 4 vCPUs (AMD EPYC).", "Together these used 6.8 vCPU-hours."]}}